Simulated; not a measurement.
{"formula": "V2O3F3", "space_group": "P1", "property": "Bader charges", "method": {"name": "r²SCAN+U (U = 1 eV on V), with Bader's analysis of the density", "program": "our DFT code", "known_error": "In our tests on over 100 crystals, our DFT code's and VASP's mean charges of an element differed by 0.01 e in the median, and by about 0.3 e at most, in perchlorates, where our DFT code's match a calculation with all the electrons."}, "notes": ["Sites are numbered by element in the order of the structure's list, and are given only where an element's atoms differ by 0.05 e or more.", "A Bader charge is not an oxidation state: in a salt it's usually smaller, and in an alloy it also counts how the atoms share the space.", "Our own script averages the atoms' charges, and gives any maximum of the density on a bond between two like atoms of a non-metal or metalloid to those atoms.", "The remaining notes are on the crystal's structure and ground state.", "r²SCAN+U can choose the wrong magnetic order, or give one to a crystal that really has none.", "A U can give moments to a compound with one d electron that really has none, as it does the metal SrVO₃, and VO₂, whose ions really pair."], "caution": "The crystal's structure or ground state is in some doubt; see the notes after the results.", "values": {"mean_charges_e": {"V": 2.34, "O": -0.86, "F": -0.7}, "charges_of_unlike_sites_e": {"V1": 2.41, "V2": 2.4, "V3": 2.27, "V4": 2.27, "O1": -0.83, "O2": -0.9, "O3": -0.91, "O4": -0.85, "O5": -0.86, "O6": -0.84}, "mean_basin_volumes_Å3": {"V": 6.8, "O": 14.8, "F": 13.5}}, "structure": {"cell": {"a": 5.112, "b": 5.297, "c": 8.991, "alpha": 71.49, "beta": 73.31, "gamma": 60.46}, "sites": [["V", "1a", 0, 0, 0], ["V", "1a", 0.233, 0.2343, 0.2661], ["V", "1a", 0.4582, 0.5222, 0.5121], ["V", "1a", 0.7149, 0.7778, 0.756], ["O", "1a", 0.1449, 0.205, 0.1158], ["O", "1a", 0.2767, 0.9183, 0.3959], ["O", "1a", 0.3091, 0.951, 0.8633], ["O", "1a", 0.3295, 0.3732, 0.4387], ["O", "1a", 0.6553, 0.6941, 0.6157], ["O", "1a", 0.8235, 0.8734, 0.9427], ["F", "1a", 0.16, 0.6023, 0.7008], ["F", "1a", 0.1886, 0.6685, 0.153], ["F", "1a", 0.6468, 0.1263, 0.1927], ["F", "1a", 0.7133, 0.1552, 0.6471], ["F", "1a", 0.7649, 0.409, 0.913], ["F", "1a", 0.8264, 0.4705, 0.3543]], "relaxed_in": "r²SCAN+U (U = 1 eV on V)", "starting_structure": "a calculated one from the Materials Project"}, "ground_state": {"method": "r²SCAN+U", "program": "our DFT code", "energy_above_hull_meV_per_atom": 17, "magnetic_order": "antiferromagnetic"}, "notes_on_the_results": {"notes": ["The remaining notes are on the crystal's structure and ground state.", "The crystal's relaxation moved far from the starting structure.", "Another structure of this formula, one from the Materials Project in space group P1 too but with its atoms arranged differently, lies 5 meV per atom below the crystal."]}, "run_times": {"this_property": ["Our DFT code, r²SCAN+U single point with Bader charges (32 atoms, 112 k-points, spin-polarised): 4.1 min on 16 vCPUs (Intel Xeon)."]}}